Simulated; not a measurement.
{"formula": "Zr2Se3S3", "space_group": "Pm", "property": "Bader charges", "method": {"name": "r²SCAN+rVV10, with Bader's analysis of the density", "program": "our DFT code", "known_error": "In our tests on over 100 crystals, our DFT code's and VASP's mean charges of an element differed by 0.01 e in the median, and by about 0.3 e at most, in perchlorates, where our DFT code's match a calculation with all the electrons."}, "notes": ["Sites are numbered by element in the order of the structure's list, and are given only where an element's atoms differ by 0.05 e or more.", "A Bader charge is not an oxidation state: in a salt it's usually smaller, and in an alloy it also counts how the atoms share the space.", "Our own script averages the atoms' charges, and gives any maximum of the density on a bond between two like atoms of a non-metal or metalloid to those atoms."], "caution": "The crystal's structure or ground state is in some doubt; see the notes after the results.", "values": {"mean_charges_e": {"Zr": 2.02, "Se": -0.79, "S": -0.56}, "charges_of_unlike_sites_e": {"Se1": -0.31, "Se2": -1.03, "Se3": -1.03, "S1": -0.65, "S2": -0.51, "S3": -0.51}, "mean_basin_volumes_Å3": {"Zr": 12.7, "Se": 26.6, "S": 26.0}}, "structure": {"cell": {"a": 5.344, "b": 3.707, "c": 9.338, "beta": 97.82}, "sites": [["Zr", "1a", 0, 0, 0], ["Zr", "1b", 0.4259, 0.5, 0.6782], ["Se", "1a", 0.1746, 0, 0.495], ["Se", "1a", 0.4753, 0, 0.8962], ["Se", "1b", 0.9498, 0.5, 0.7826], ["S", "1a", 0.5941, 0, 0.5193], ["S", "1b", 0.2358, 0.5, 0.1633], ["S", "1b", 0.8482, 0.5, 0.1671]], "relaxed_in": "r²SCAN+rVV10", "starting_structure": "a calculated one from the Materials Project"}, "ground_state": {"method": "r²SCAN+rVV10", "program": "our DFT code", "energy_above_hull_meV_per_atom": 50, "magnetic_order": "none"}, "notes_on_the_results": {"notes": ["The remaining notes are on the crystal's structure and ground state.", "At its size, the gap in r²SCAN+rVV10 is typically 20 to 40% too narrow, by our tests, and can be under half the real one."]}, "run_times": {"this_property": ["Our DFT code, r²SCAN+rVV10 single point with Bader charges (8 atoms, 210 k-points): 29 s on 4 vCPUs (AMD EPYC)."]}}